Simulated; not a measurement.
{"formula": "Li2CuSn", "space_group": "F-43m", "property": "optical response and colour of a metal", "method": {"name": "r²SCAN", "program": "dft", "known_error": "In our tests on 21 metals, its reflectance near 633 nm missed the measured one by 4 percentage points in the median, but by 19 to 28 in copper, TiN and AuAl₂, and in an earlier test by 38 in VN."}, "notes": ["The spectrum is that of independent particles, without local fields or spin–orbit coupling. The free electrons' damping isn't calculated, but taken as 0.1 eV. The transitions between bands are smeared by 0.1 eV, and their lifetimes, which would smooth peaks and dips, are left out.", "A reflectance is a flat surface's at normal incidence, and the colour is that of its mirror reflection in daylight. They and ε are means over polarisations. The film is free-standing and has that mean ε, and the sunlight is AM1.5G. The sphere is far smaller than the wavelength, and a value for a range is a mean over photon energy. The dip is the lowest clear local minimum from 390 to 750 nm, and its place is only rough.", "r²SCAN puts the filled d bands of Cu too high, so any transitions from them begin too low, in a true metal by some tenths of an eV.", "The lowest plasmon is taken as the first energy at which ε₁ rises through zero with an ε₂ under 2, or under 5 if that zero is sharp. The strongest peak of energy loss can lie far higher."], "structure": {"cell": {"a": 6.257}, "sites": [["Li", "4a", 0, 0, 0], ["Li", "4c", 0.25, 0.25, 0.25], ["Cu", "4b", 0.5, 0.5, 0.5], ["Sn", "4d", 0.75, 0.75, 0.75]], "relaxed_in": "r²SCAN", "starting_structure": "a measured one from the Crystallography Open Database"}, "values": {"unscreened_plasma_energy_of_free_electrons_eV": 6.82, "lowest_plasmon_eV": 2.26, "interband_onset_eV": null, "width_of_clear_window_above_plasmon_eV": 0.5, "reflectance_percent": {"450 nm": 24, "550 nm": 20, "633 nm": 83, "650 nm": 85}, "permittivity_at_633_nm": {"ε1": -4.7, "ε2": 1.2}, "dip_in_reflectance": {"wavelength_nm": 530, "reflectance_percent": 3}, "interband_ε2": {"0.5 eV": 40, "0.75 eV": 8.7, "1 eV": 3.2, "1.25 eV": 1.7, "1.5 eV": 1.0, "2 eV": 0.54, "3 eV": 7.2, "5 eV": 6.2}, "plasmonic_quality_−ε1/ε2_at_633_nm": 4.0, "colour_CIELAB": {"L*": 67, "a*": 53, "b*": 22, "C*": 58}, "sunlight_absorbed_by_an_opaque_piece_percent": 29, "daylight_through_a_10_nm_film_percent": 88, "absorption_of_a_small_sphere_in_water_um2_per_um3": {"400 to 700 nm": 29, "700 to 1350 nm": 2.5}, "mean_interband_ε2_from_800_to_2500_nm": 7.3}, "ground_state": {"method": "r²SCAN", "program": "dft", "energy_above_hull_meV_per_atom": 0, "magnetic_order": "none"}, "notes_on_the_results": {"notes": ["With the transitions between bands, the lowest plasmon lies at 2.26 eV, where the mean ε₁ rises through zero and ε₂, with the free electrons' part, is 0.86.", "Up to 8 eV, the mean ε₂ of the transitions between bands has a local peak of 18 at 3.6 eV. It is already over 1 at 0.3 eV, the lowest energy that is looked at, so no onset is given. But it falls under 1 higher up. Counting only energies below 5 eV, it stays there longest from 1.53 eV, and that stretch ends at 2.76 eV. It stays under 1 from the plasmon up to 2.76 eV, which is a clear window of 0.50 eV.", "Between 0.5 and 5 eV, a small sphere of it in water absorbs with its most prominent peak at 2.03 eV, where its cross-section for each volume is 202 μm² per μm³ and ε is −3.5 + 1.1i. The sphere's plasmon needs ε₁ near −3.5 and a small ε₂."]}, "run_times": {"this_property": ["r²SCAN single point with independent-particle optics (4 atoms, 1,024 k-points, 20 empty bands): 26 s on 4 vCPUs (AMD EPYC)."]}}